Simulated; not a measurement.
{"formula": "Mn2GeS4", "space_group": "Pnma", "property": "band gap", "method": {"name": "HSE06, without phonons or spin–orbit coupling", "program": "dft", "known_error": "In our tests on eight chalcogenides of divalent manganese, HSE06 missed the measured gap by 0.3 eV on average, and was about 1 eV too narrow in the one oxide."}, "notes": ["HSE06's band edges were sought on its k-mesh, at points where the ground state's bands lie at or near their edges, and where its own levels pointed to a narrower gap. So a place that symmetry doesn't fix is usually taken from those bands, and is only rough.", "Coordinates of k are in the reciprocal axes of the conventional cell.", "The remaining notes are on the crystal's structure and ground state.", "r²SCAN can choose the wrong magnetic order, or give one to a crystal that really has none."], "caution": "The crystal's structure or ground state is in some doubt; see the notes after the results.", "structure": {"cell": {"a": 12.717, "b": 7.403, "c": 6.021}, "sites": [["Mn", "4a", 0, 0, 0], ["Mn", "4c", 0.2713, 0.25, -0.0067], ["Ge", "4c", 0.0895, 0.25, 0.4146], ["S", "4c", 0.0927, 0.25, 0.7789], ["S", "4c", 0.4298, 0.25, 0.2426], ["S", "8d", 0.1677, 0.0157, 0.2495]], "relaxed_in": "r²SCAN", "starting_structure": "a measured one from the Crystallography Open Database"}, "values": {"band_gap_eV": 2.16, "gap_type": "indirect", "valence_top_at": "Γ", "conduction_bottom_at": "near k = (0.11, 0, 0.42)", "least_direct_gap_eV": 2.2, "least_direct_gap_at": "Γ"}, "ground_state": {"method": "r²SCAN", "program": "dft", "energy_above_hull_meV_per_atom": 0, "band_gap_eV": 1.12, "magnetic_order": "antiferromagnetic"}, "notes_on_the_results": {"notes": ["The remaining notes are on the crystal's structure and ground state.", "The crystal's relaxation moved far from the starting structure.", "An atom of Mn has a shortest bond of 2.51 Å, against 2.28 in the starting structure. So it may have ended in a higher spin state than the real crystal's, and then the structure, moments and gap aren't the real one's."]}, "run_times": {"this_property": ["HSE06 single point with band energies (28 atoms, 18 k-points, bands at 3 k-points, spin-polarised): 47 s on 32 vCPUs (AMD EPYC)."]}}